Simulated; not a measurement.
{"formula": "Mn2V3O8", "space_group": "C2/m", "property": "phonon spectrum", "method": {"name": "harmonic phonons by finite displacements in r²SCAN+U", "program": "The DFT code for the forces and phonopy 4.13 for the interpolation, with our own scripts for the force constants and sums", "known_error": "In our tests of r²SCAN on magnetic insulators, mostly with a U, the highest optical frequency at Γ, without any longitudinal shift, was typically 1% from the measured one and at worst 35% (17 crystals), and the entropy, which lacks the spins' part, up to 22% too low (4)."}, "notes": ["The force constants are from frozen waves at 8 distinct wavevectors, on a superlattice that is at least 9 Å across.", "Its magnetic state has less symmetry than its space group, as has any distortion that comes with it, which can split modes, and where it makes two kinds of one named point, the softer is listed.", "The LO–TO splitting is from Born charges and ε∞ found by perturbation theory with PBEsol+U, on the crystal as relaxed in PBEsol+U, with a U of 3.9 eV on Mn and 2.4 eV on V, so the longitudinal modes and the highest frequency are less sure than the rest.", "The optical frequencies at Γ are without the shift of the longitudinal modes.", "On a superlattice under 10 Å across the displacements may be off by 5% or more, since it has few of the long waves on which they rest.", "The sums over the modes are given whether or not the crystal survives to each temperature, and leave out anharmonicity, thermal expansion and the spins' part.", "An instability between the calculated wavevectors could be missed, as could a weak one to a uniform strain.", "The Debye temperature is that of a Debye spectrum with the same mean frequency, and can lie far from the usual one, which rests on the sound waves.", "The dispersion's lines are in the reciprocal axes of the conventional cell, and run from Γ up to the wave that doubles the primitive cell. A point with * is interpolated, which is least sure for the lowest branches, and can make a real mode imaginary. At ζ = 0 the longitudinal modes have their shift for that direction. On a superlattice under 10 Å across, a low mode with * can be off by half or more, as one was in our test of HfVGe. The moments make some equivalent directions unlike. Each line is only one of those, and its indices don't say which.", "Wavevectors q are in the reciprocal axes of the conventional cell.", "The remaining notes are on the crystal's structure and ground state.", "In our tests on oxides, the gap in r²SCAN with a U missed measured ones by 0.5 eV on average, and was about as often too wide as too narrow.", "r²SCAN+U can choose the wrong magnetic order, or give one to a crystal that really has none."], "values": {"has_imaginary_modes": false, "highest_frequency_cm-1": 756, "optical_frequencies_at_gamma_cm-1": [136, 150, 165, 166, 180, 186, 205, 210, 230, 251, 252, 256, 291, 306, 317, 322, 344, 348, 369, 382, 421, 436, 443, 454, 478, 485, 508, 533, 539, 582, 616, 620, 630, 665, 679, 690], "highest_longitudinal_frequency_at_gamma_cm-1": 756, "frequencies_at_zone_boundary_cm-1": {"q = (1, 0, 0)": [56, 59, 134, 140, 145, 160, 174, 189, 196, 208, 210, 219, 232, 254, 258, 277, 313, 322, 342, 348, 366, 368, 389, 398, 428, 445, 452, 472, 485, 508, 530, 559, 566, 627, 637, 647, 678, 698, 745], "q = (1/2, 1/2, 1/2)": [89, 109, 128, 128, 153, 156, 158, 171, 172, 214, 216, 233, 233, 283, 286, 288, 326, 327, 328, 342, 360, 365, 374, 392, 399, 451, 469, 478, 487, 508, 518, 572, 598, 619, 648, 668, 668, 708, 714], "q = (1/2, 1/2, 0)": [95, 110, 117, 135, 145, 160, 165, 165, 182, 186, 222, 230, 234, 258, 264, 277, 313, 328, 342, 347, 357, 361, 404, 406, 433, 463, 475, 485, 498, 515, 543, 589, 595, 612, 631, 660, 674, 687, 689], "q = (0, 0, 1/2)": [95, 113, 117, 146, 148, 150, 153, 186, 189, 194, 202, 204, 257, 258, 269, 274, 320, 328, 345, 351, 354, 369, 383, 411, 412, 438, 467, 494, 518, 524, 526, 528, 598, 632, 652, 665, 671, 706, 724], "q = (1, 0, 1/2)": [100, 114, 123, 135, 142, 154, 167, 173, 187, 195, 201, 221, 254, 264, 272, 282, 323, 324, 328, 351, 358, 366, 389, 390, 440, 458, 467, 477, 497, 500, 541, 554, 581, 598, 647, 656, 695, 707, 733]}, "dispersion_cm-1": {"(ζ, 0, 0)": {"ζ = 0": [0, 0, 0, 136, 158, 165, 166, 180, 195, 211, 230, 234, 251, 252, 291, 298, 306, 317, 326, 344, 353, 369, 382, 421, 436, 443, 454, 482, 485, 509, 539, 582, 586, 616, 621, 631, 679, 690, 730], "ζ = 1/2*": [28, 40, 117, 146, 147, 158, 161, 169, 202, 205, 226, 228, 231, 255, 280, 290, 313, 322, 332, 341, 357, 369, 386, 409, 434, 442, 455, 477, 485, 507, 532, 572, 582, 609, 634, 642, 681, 693, 738], "ζ = 1": [56, 59, 134, 140, 145, 160, 174, 189, 196, 208, 210, 219, 232, 254, 258, 277, 313, 322, 342, 348, 366, 368, 389, 398, 428, 445, 452, 472, 485, 508, 530, 559, 566, 627, 637, 647, 678, 698, 745]}, "(0, ζ, 0)": {"ζ = 0": [0, 0, 0, 136, 151, 165, 168, 180, 187, 205, 211, 230, 252, 254, 256, 291, 314, 323, 344, 348, 369, 382, 393, 421, 436, 454, 478, 485, 501, 533, 539, 582, 601, 616, 620, 657, 669, 679, 690], "ζ = 1/2*": [83, 96, 135, 137, 141, 154, 158, 172, 175, 197, 225, 231, 241, 254, 262, 281, 315, 327, 336, 347, 361, 364, 404, 407, 433, 462, 469, 485, 510, 523, 527, 593, 595, 619, 622, 661, 672, 689, 692], "ζ = 1": [56, 59, 134, 140, 145, 160, 174, 189, 196, 208, 210, 219, 232, 254, 258, 277, 313, 322, 342, 348, 366, 368, 389, 398, 428, 445, 452, 472, 485, 508, 530, 559, 566, 627, 637, 647, 678, 698, 745]}, "(0, 0, ζ)": {"ζ = 0": [0, 0, 0, 136, 163, 165, 166, 180, 202, 211, 217, 230, 251, 252, 291, 301, 306, 317, 344, 348, 369, 382, 385, 421, 441, 443, 454, 478, 485, 509, 539, 582, 608, 616, 629, 665, 679, 690, 756], "ζ = 1/4*": [62, 70, 131, 140, 149, 154, 159, 180, 184, 202, 223, 226, 230, 245, 282, 304, 307, 326, 330, 353, 368, 377, 391, 413, 419, 437, 465, 485, 494, 516, 543, 549, 597, 622, 647, 660, 688, 696, 742], "ζ = 1/2": [95, 113, 117, 146, 148, 150, 153, 186, 189, 194, 202, 204, 257, 258, 269, 274, 320, 328, 345, 351, 354, 369, 383, 411, 412, 438, 467, 494, 518, 524, 526, 528, 598, 632, 652, 665, 671, 706, 724]}}, "density_of_states": {"bin_width_cm-1": 40, "percent_of_modes": [0, 1, 4, 10, 9, 8, 6, 6, 9, 7, 5, 5, 7, 3, 4, 3, 5, 5, 1]}, "mean_frequency_cm-1": 368, "mean_frequency_by_element_cm-1": {"Mn": 178, "V": 300, "O": 440}, "debye_temperature_of_the_mean_frequency_K": 705, "widest_gap_cm-1": 0, "zero_point_energy_meV_per_atom": 68.4, "vibrational_free_energy_meV_per_atom": {"50 K": 68, "100 K": 67, "200 K": 59, "298 K": 44, "600 K": -37, "1000 K": -200}, "vibrational_entropy_J_per_K_mol_atoms": {"50 K": 0.8, "100 K": 3.8, "200 K": 11.2, "298 K": 18.0, "600 K": 32.9, "1000 K": 45.0}, "isochoric_heat_capacity_J_per_K_mol_atoms": {"50 K": 2.1, "100 K": 7.0, "200 K": 14.7, "298 K": 18.9, "600 K": 23.1, "1000 K": 24.2}, "isochoric_specific_heat_at_298_K_J_per_g_K": 0.628, "mean_on_site_force_constant_N_per_m": {"Mn": 120, "V": 359, "O": 208}, "rms_displacement_along_one_axis_at_298_K_Å": {"Mn": 0.083, "V": 0.073, "O": 0.082}, "rms_displacement_along_one_axis_at_0_K_Å": {"Mn": 0.045, "V": 0.04, "O": 0.055}, "rms_displacement_by_axis_at_298_K_Å": {"Mn": {"a": 0.077, "b": 0.086, "c": 0.085}, "V": {"a": 0.076, "b": 0.076, "c": 0.066}, "O": {"a": 0.082, "b": 0.084, "c": 0.079}}}, "structure": {"cell": {"a": 10.594, "b": 5.975, "c": 4.832, "beta": 111.08}, "sites": [["Mn", "4i", 0.2763, 0, 0.8408], ["V", "2a", 0, 0, 0], ["V", "4h", 0, 0.2732, 0.5], ["O", "4i", 0.1025, 0, 0.3977], ["O", "4i", 0.3945, 0, 0.5764], ["O", "8j", 0.1128, 0.2244, 0.8907]], "relaxed_in": "r²SCAN+U (U = 1.7 eV on Mn and 1 eV on V)", "starting_structure": "a calculated one from the Alexandria database"}, "ground_state": {"method": "r²SCAN+U", "program": "dft", "energy_above_hull_meV_per_atom": 27, "magnetic_order": "antiferromagnetic"}, "notes_on_the_results": {"notes": ["The zone's boundary is listed only where a wave doubles the cell. The softest mode there has 46% of its kinetic energy on V, 41% on O and 13% on Mn, and moves the atoms mostly along c.", "The spectrum has no gap wider than 6 cm⁻¹.", "The forces are those of its calculated antiferromagnetic order at 0 K."]}, "run_times": {"this_property": ["r²SCAN+U single point, 190 runs (spin-polarised): from 50 s (26 atoms, 256 k-points) to 4.3 min (52 atoms, 128 k-points) on 16 vCPUs, summing to 7.9 h.", "PBEsol+U single point, 2 runs (26 atoms, 32 k-points, spin-polarised): 20 s each on 4 vCPUs (AMD EPYC).", "PBEsol+U single point, 2 runs (26 atoms, spin-polarised): 23 s (140 k-points) and 31 s (192 k-points) on 16 vCPUs (AMD EPYC).", "PBEsol+U search for the lowest filling of the orbitals (26 atoms, 12 k-points, spin-polarised, light settings): 94 s on 4 vCPUs (AMD EPYC).", "PBEsol+U relaxation (26 atoms, 72 k-points, spin-polarised, 6 steps): 32 s on 16 vCPUs (AMD EPYC).", "PBEsol+U single point with band energies, 3 runs (26 atoms, 140 k-points, spin-polarised): from 24 s (bands at 15 k-points) to 63 s (bands at 261 k-points) on 16 vCPUs (AMD EPYC), summing to 2.2 min.", "PBEsol+U DFPT permittivity and Born charges with their ground state (26 atoms, 100 k-points, further k-points of its own for the field's response, spin-polarised): 2.6 min on 16 vCPUs (AMD EPYC).", "phonopy, phonon spectrum and thermal properties from given force constants (13 atoms): 7 s on 4 vCPUs (AMD EPYC).", "phonopy, phonon density of states from given force constants (13 atoms): 4 s on 4 vCPUs (AMD EPYC).", "phonopy, phonon dispersion from given force constants (13 atoms): 3 s on 4 vCPUs (AMD EPYC).", "Together these used 128 vCPU-hours."]}}